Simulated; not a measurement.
{"formula": "Pd2MnSn", "space_group": "Fm-3m", "property": "relaxed structure and ground state", "method": {"name": "B3LYP", "program": "dft", "in_general": "The crystal is relaxed with density functional theory in a plane-wave PAW code, using B3LYP, a hybrid functional that was fitted to molecules, with a fifth of exact exchange, with spin. DFT starts from a learned potential's guess (PET-MAD or PET-OMat) where that lies near the starting structure, and from the starting structure too where the guess goes far. A few collinear magnetic orders are tried wherever a moment survives, and the relaxation keeps the starting symmetry unless such an order lowers it. All this is at 0 K, for perfectly ordered crystals, without zero-point energy, spin–orbit coupling, a Hubbard U or long-range dispersion forces. Here r²SCAN relaxes each crystal first and searches its magnetic orders. B3LYP then relaxes it again on a coarser k-mesh, and its energy is corrected to the usual mesh by the change that r²SCAN shows between the two. In HSE06, where we tested it, that leaves an error of about 2 meV per atom in an insulator, and up to 20 in a metal. Where both functionals give a crystal no moments and a gap of over 0.15 eV, and r²SCAN shows that the coarser mesh displaces its structure, that is corrected in the same way.", "caveats": ["In a magnetic alloy or element, B3LYP has several states of the d orbitals, and one of lower symmetry may lie below this one. In our tests in HSE06 one did in four of eight such metals, by 0.04 to 0.21 eV per atom. Opposed spins can themselves lower the symmetry and reach such a state, so the difference between the two orders may be off by as much."]}, "notes": ["In a magnetic alloy or element, B3LYP has several states of the d orbitals, and one of lower symmetry may lie below this one. In our tests in HSE06 one did in four of eight such metals, by 0.04 to 0.21 eV per atom. Opposed spins can themselves lower the symmetry and reach such a state, so the difference between the two orders may be off by as much.", "B3LYP began from r²SCAN's result, and ran on a coarser k-mesh. Its energy is corrected to the usual mesh by the change that r²SCAN shows between the two, which in a metal leaves it uncertain by 5 to 20 meV per atom."], "structure": {"cell": {"a": 6.529}, "sites": [["Pd", "8c", 0.25, 0.25, 0.25], ["Mn", "4a", 0, 0, 0], ["Sn", "4b", 0.5, 0.5, 0.5]], "relaxed_in": "B3LYP", "starting_structure": "a measured one from the Crystallography Open Database", "before_relaxation": {"space_group": "Fm-3m", "cell": {"a": 6.383}, "sites": [["Pd", "8c", 0.25, 0.25, 0.25], ["Mn", "4a", 0, 0, 0], ["Sn", "4b", 0.5, 0.5, 0.5]]}}, "values": {"volume_Å3_per_atom": 17.4, "density_g_per_cm3": 9.22, "formation_energy_eV_per_atom": -0.583, "band_gap_eV": 0.0, "magnetic_order": "ferromagnetic", "net_spin_moment_μB_per_formula_unit": 4.62, "largest_atomic_spin_moment_μB": 4.39}, "measured": ["Measured at an unlisted temperature: a = 6.383 Å (Physica Status Solidi, Sectio A: Applied Research 3, 959, 1970; COD 1538726). The relaxed volume is 7.0% larger."], "notes_on_the_results": {"notes": ["Relaxed Pd₂MnSn: space group Fm-3m, 4 atoms in the primitive cell, 17.40 Å³ per atom, 9.22 g/cm³", "Neighbours: Pd has 4 Mn at 2.83 Å, 4 Sn at 2.83 Å and 6 Pd at 3.26 Å. Mn has 8 Pd at 2.83 Å and 6 Sn at 3.26 Å. Sn has 8 Pd at 2.83 Å and 6 Mn at 3.26 Å.", "Formation energy: −0.583 eV per atom, from fcc Pd (space group Fm-3m, ferromagnetic in the lowest state that our search found in B3LYP, unlike the real metal), antiferromagnetic δ-Mn (space group Im-3m, not its usual form) and grey Sn (space group Fd-3m).", "Magnetism: ferromagnetic, with a net moment of 4.62 μB per formula unit (μ₀M = 0.774 T). The moments within atomic spheres, whose radii are about 0.4 of each atom's shortest bond and so grow with it, are Pd 0.10, Mn 4.39 μB. r²SCAN searched the magnetic orders from five collinear starts, and its best with opposed spins was then relaxed in B3LYP too. In B3LYP that lies 22 meV per Mn above parallel spins, give or take 80 on these k-meshes, which is too little to rank them. In r²SCAN itself, the best order with opposed spins lies 39 meV per Mn above parallel spins.", "r²SCAN had relaxed the crystal to 16.30 Å³ per atom.", "Band gap (B3LYP): none, so it is a metal."]}, "run_times": {"this_calculation": ["r²SCAN single point, 9 runs (spin-polarised): from 4 s (4 atoms, 8×8×8 k-mesh, light settings) to 21 s (16 atoms, 128 k-points, light settings) on 4 vCPUs, summing to 94 s.", "r²SCAN single point, 3 runs (spin-polarised): from 7 s (8 atoms, 864 k-points) to 35 s (16 atoms, 1,024 k-points) on 16 vCPUs (AMD EPYC), summing to 51 s.", "r²SCAN relaxation, 3 runs (4 atoms, spin-polarised, 4 steps): from 7 s (8×8×8 k-mesh) to 25 s (16×16×16 k-mesh) on 4 vCPUs, summing to 42 s.", "r²SCAN relaxation (8 atoms, 256 k-points, spin-polarised, 5 steps): 8 s on 16 vCPUs (AMD EPYC).", "B3LYP single point, 4 runs (spin-polarised): from 2.1 min (8 atoms, 256 k-points) to 2.8 min (4 atoms, 8×8×8 k-mesh) on 16 vCPUs, summing to 9.7 min.", "B3LYP relaxation, 2 runs (spin-polarised): 8.0 min (4 atoms, 8×8×8 k-mesh, 7 steps) and 11 min (8 atoms, 256 k-points, 5 steps) on 16 vCPUs (AMD EPYC).", "Together these used 8.2 vCPU-hours."]}}